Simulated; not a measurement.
{"formula": "MgMnO(AsO4)", "space_group": "P2_12_12_1", "property": "electric field gradients and quadrupole couplings", "method": {"name": "r²SCAN+U (U = 1.7 eV on Mn)", "program": "dft", "known_error": "In our tests on 74 crystals, none a known magnet or with a U, 83 quadrupole couplings lay typically 10% from the measured ones, but small ones can be far off, and in four salts with nearly degenerate d orbitals Fe's Mössbauer splittings were mostly 1.6 to 3 times too large."}, "notes": ["The gradients are for atoms at rest. Vzz is the tensor's principal value of largest size. A coupling is the size of eQVzz/h, for the isotope's tabulated quadrupole moment Q (Stone, IAEA, INDC(NDS)-0833, 2021). A site's number counts its element's sites in the structure's order.", "The gradients are those of the magnetic state, whose order, uneven filling of the orbitals or slight distortion can give a site a gradient or an asymmetry that the structure's symmetry forbids. Where it makes a site's atoms differ, the largest is given. An NQR line leaves out the hyperfine field of that order, which would split it.", "The remaining notes are on the crystal's structure and ground state.", "In our tests on oxides, the gap in r²SCAN with a U missed measured ones by 0.5 eV on average, and was about as often too wide as too narrow.", "r²SCAN+U can choose the wrong magnetic order, or give one to a crystal that really has none."], "caution": "Some of these results are doubtful; see the notes after them.", "structure": {"cell": {"a": 5.948, "b": 8.15, "c": 8.43}, "sites": [["Mg", "4a", 0.1147, 0.1607, 0.3169], ["Mn", "4a", 0.2444, 0.7522, 0.4944], ["As", "4a", 0.0103, 0.0812, 0.6828], ["O", "4a", 0.0048, 0.1515, 0.0959], ["O", "4a", 0.0121, 0.3887, 0.8953], ["O", "4a", 0.0549, 0.2141, 0.5366], ["O", "4a", 0.2314, 0.6326, 0.7248], ["O", "4a", 0.2294, 0.0642, 0.8114]], "relaxed_in": "r²SCAN+U (U = 1.7 eV on Mn)", "starting_structure": "a calculated one from the Materials Project"}, "values": {"sites": {"Mg": {"Vzz_1e21_V_per_m2": -3.42, "asymmetry": 0.79, "isotope": "25Mg", "quadrupole_coupling_size_MHz": 16.5, "highest_NQR_line_MHz": 4.51}, "Mn": {"Vzz_1e21_V_per_m2": 1.36, "asymmetry": 0.84, "isotope": "55Mn", "quadrupole_coupling_size_MHz": 10.8, "highest_NQR_line_MHz": 2.94}, "As": {"Vzz_1e21_V_per_m2": 6.35, "asymmetry": 0.74, "Vzz_axis": "at 77° to its shortest bond (to O)", "isotope": "75As", "quadrupole_coupling_size_MHz": 47.7, "highest_NQR_line_MHz": 25.9}, "O1": {"Vzz_1e21_V_per_m2": -7.31, "asymmetry": 0.48, "isotope": "17O", "quadrupole_coupling_size_MHz": 4.52, "highest_NQR_line_MHz": 1.3}, "O2": {"Vzz_1e21_V_per_m2": 11.8, "asymmetry": 0.5, "isotope": "17O", "quadrupole_coupling_size_MHz": 7.31, "highest_NQR_line_MHz": 2.1}, "O3": {"Vzz_1e21_V_per_m2": 12.9, "asymmetry": 0.2, "isotope": "17O", "quadrupole_coupling_size_MHz": 8.01, "highest_NQR_line_MHz": 2.38}, "O4": {"Vzz_1e21_V_per_m2": 12.5, "asymmetry": 0.16, "isotope": "17O", "quadrupole_coupling_size_MHz": 7.75, "highest_NQR_line_MHz": 2.31}, "O5": {"Vzz_1e21_V_per_m2": 12.6, "asymmetry": 0.53, "isotope": "17O", "quadrupole_coupling_size_MHz": 7.79, "highest_NQR_line_MHz": 2.23}}}, "ground_state": {"method": "r²SCAN+U", "program": "dft", "energy_above_hull_meV_per_atom": 79, "magnetic_order": "ferromagnetic"}, "notes_on_the_results": {"notes": ["By Löwdin's projections, As's p orbital along the axis of Vzz holds 0.66 electrons, and the two across it 0.67 each on average. These counts move charge from anions to cations, so they compare only between sites with like neighbours, and to about 0.03 electron. In our tests an imbalance of under 0.2 electron followed the gradient poorly.", "Where the asymmetry is near 1, Vzz's sign and axis say little.", "The remaining notes are on the crystal's structure and ground state.", "The gap depends on the magnetic order: on the k-points of the final runs in r²SCAN+U, an order with opposed spins at +0.9 meV per Mn has a gap about 0.4 eV wider than the given order's.", "The electrons with a U may settle in several states, and this is the lowest that a search found in this cell."]}, "run_times": {"this_property": ["r²SCAN+U single point with electric field gradients (32 atoms, 128 k-points, spin-polarised): 1.7 min on 16 vCPUs (AMD EPYC).", "r²SCAN+U single point (32 atoms, 128 k-points, spin-polarised): 1.8 min on 16 vCPUs (AMD EPYC).", "Together these used 56 vCPU-minutes."]}}